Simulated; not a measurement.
{"formula": "Fe6AlSi", "space_group": "P4/mmm", "property": "orbital make-up of the electronic states", "method": {"name": "r²SCAN, with Löwdin's projections of the states", "program": "our DFT code", "known_error": "In our tests on 61 crystals, our DFT code and VASP agreed within 0.05 eV on a centre and 1 point on a share nine times in ten, but another choice of orbitals often changes a share by 10 to 60% of itself, and typically moves a centre by 0.1 eV, or by 0.3 for an early metal's d and 0.7 for a metal's p."}, "notes": ["Our DFT code projects the states on free atoms' orbitals, made orthogonal by Löwdin's method, and our own script averages over energy, so counts and shares are approximate.", "A shell's centre is the mean energy of the middle 80% of its filled states, over all its element's atoms, and its marks are the means around their 10% and 90% points. Its count includes its share of the bonds, so a formally empty shell has one too.", "Energies are from the Fermi level, and states are counted down to −12 eV, or −17 for Al 3p and Si 3p. A shell may have gaps between its marks, so its centre is a mean and needn't be a level. Weight in a distant band can pull a mark far out, and the centre too.", "Densities of states are of both spins, and are converged to about 5%, except beside narrow peaks and in dips. Those at the Fermi level are averaged over about 0.1 eV, so beside a steep edge they take in its tail.", "The rest of the states lies in shells that aren't named, such as most elements' outer s, or in no orbital, as between the atoms. Most metals' empty p shells aren't projected on, so their neighbours' counts and shares take in part of that weight.", "The remaining notes are on the crystal's structure and ground state.", "r²SCAN puts the magnetic metals Cr, Fe and Co too low in energy beside many of their compounds, so one that has been made can seem unstable, most of all where that element is among its competing phases.", "r²SCAN can give a metal moments that are too large, or that the real one lacks, and can choose the wrong order."], "values": {"filled_shells": {"Fe 3d": {"electrons_per_atom": 6.8, "centre_eV": -2.87, "lower_mark_eV": -5.0, "upper_mark_eV": -1.0}, "Al 3p": {"electrons_per_atom": 2.6, "centre_eV": -4.08, "lower_mark_eV": -7.2, "upper_mark_eV": -1.2}, "Si 3p": {"electrons_per_atom": 3.2, "centre_eV": -4.82, "lower_mark_eV": -7.2, "upper_mark_eV": -1.6}}, "states_at_the_fermi_level_per_eV_per_atom": 0.44, "mean_states_per_eV_per_atom_in_ranges_from_the_fermi_level": {"−1.5 to 0 eV": 0.73, "−0.3 to 0 eV": 0.31, "0 to 0.3 eV": 0.56, "0 to 1.5 eV": 0.87}, "shares_at_the_fermi_level_percent": {"Fe 3d": 72, "Si 3p": 11, "Al 3p": 8, "the rest": 9}, "states_at_the_fermi_level_per_eV_per_atom_of_its_element": {"Fe 3d": 0.42, "Al 3p": 0.29, "Si 3p": 0.38}}, "structure": {"cell": {"a": 3.609, "c": 7.251}, "sites": [["Fe", "1a", 0, 0, 0], ["Fe", "1b", 0, 0, 0.5], ["Fe", "4i", 0, 0.5, 0.2554], ["Al", "1c", 0.5, 0.5, 0], ["Si", "1d", 0.5, 0.5, 0.5]], "relaxed_in": "r²SCAN", "starting_structure": "a guess, made by putting other elements into another crystal's structure, and relaxing or resizing it with learned potentials"}, "ground_state": {"method": "r²SCAN", "program": "our DFT code", "energy_above_hull_meV_per_atom": 9, "magnetic_order": "ferromagnetic"}, "notes_on_the_results": {"notes": ["Within 1.5 eV of the Fermi level the density of states, per eV and atom and averaged over about 0.1 eV, is highest (1.28) at +1.25 eV. Within 1.5 eV of the Fermi level it is lowest (0.29) at −0.20 eV."]}, "run_times": {"this_property": ["Our DFT code, r²SCAN single point with density of states (8 atoms, 500 k-points, 2,916-point k-mesh for the density of states, spin-polarised): 24 s on 16 vCPUs (AMD EPYC)."]}}